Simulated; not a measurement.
{"formula": "HfV2", "space_group": "Fd-3m", "property": "relaxed structure and ground state", "method": {"name": "PBEsol", "program": "dft", "in_general": "The crystal is relaxed with density functional theory in a plane-wave PAW code, using PBEsol, a GGA functional, with spin. DFT starts from a learned potential's guess (PET-MAD or PET-OMat) where that lies near the starting structure, and from the starting structure too where the guess goes far. A few collinear magnetic orders are tried wherever a moment survives, and the relaxation keeps the starting symmetry unless such an order lowers it. All this is at 0 K, for perfectly ordered crystals, without zero-point energy, spin–orbit coupling, a Hubbard U or long-range dispersion forces."}, "structure": {"origin_choice": 2, "cell": {"a": 7.218}, "sites": [["Hf", "8a", 0.125, 0.125, 0.125], ["V", "16d", 0.5, 0.5, 0.5]], "relaxed_in": "PBEsol", "starting_structure": "a measured one from the Crystallography Open Database", "before_relaxation": {"space_group": "Fd-3m", "origin_choice": 2, "cell": {"a": 7.387}, "sites": [["Hf", "8a", 0.125, 0.125, 0.125], ["V", "16d", 0.5, 0.5, 0.5]]}}, "values": {"volume_Å3_per_atom": 15.67, "density_g_per_cm3": 9.91, "formation_energy_eV_per_atom": 0.035, "band_gap_eV": 0.0, "magnetic_order": "none"}, "measured": ["Measured at an unlisted temperature: a = 7.387 Å (Rapp and Benediktsson, Physics Letters A 74, 449, 1979; COD 1538991). The relaxed volume is 6.7% smaller."], "notes_on_the_results": {"notes": ["Relaxed HfV₂: space group Fd-3m, 6 atoms in the primitive cell, 15.67 Å³ per atom, 9.91 g/cm³", "Neighbours: Hf has 12 V at 2.99 Å and 4 Hf at 3.13 Å. V has 6 V at 2.55 Å and 6 Hf at 2.99 Å [icosahedron].", "Formation energy: 0.035 eV per atom, from hcp Hf (space group P6_3/mmc) and bcc V (space group Im-3m).", "Magnetism: no moments. No lower state came from starting with parallel or opposed spins.", "Band gap (PBEsol): none, so it is a metal. The density of states at the Fermi level, averaged over about 0.1 eV, is 2.18 per eV per atom."]}, "run_times": {"this_calculation": ["PBEsol single point, 12 runs: from 2 s (6 atoms, 8×8×8 k-mesh, light settings) to 2.1 min (12 atoms, 256 k-points, spin-polarised, light settings) on 4 vCPUs (Intel Xeon), summing to 7.7 min.", "PBEsol relaxation (6 atoms, 7×7×7 k-mesh, 5 steps): 11 s on 4 vCPUs (Intel Xeon).", "PBEsol single point with band energies (6 atoms, 8×8×8 k-mesh, bands at 96 k-points): 9 s on 4 vCPUs (Intel Xeon).", "Together these used 32 vCPU-minutes."]}}